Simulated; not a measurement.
{"formula": "TiW", "space_group": "Fd-3m", "property": "a calculation that gave no result", "of": {"calculation": "a search for hops corrected by DFT", "settings": {"ion": "Ti", "by": "interstitial", "directions": 1}}, "method": {"name": "a search for hops corrected by DFT, for the crystal as relaxed in r²SCAN", "program": "UPET 0.3.1, and the DFT code"}, "notes": ["Those differ slightly, which adds to the error of any difference between the runs, and can by itself fail a check.", "The remaining notes are on the crystal's structure and ground state.", "r²SCAN can give a metal moments that are too large, or that the real one lacks, and can choose the wrong order."], "structure": {"origin_choice": 2, "cell": {"a": 6.366}, "sites": [["Ti", "8a", 0.125, 0.125, 0.125], ["W", "8b", 0.375, 0.375, 0.375]], "relaxed_in": "r²SCAN", "starting_structure": "an ordered model of a disordered alloy, made by putting other elements into a structure from the Materials Project or the Crystallography Open Database and relaxing it with the learned potential PET-OMat"}, "ground_state": {"method": "r²SCAN", "program": "dft", "energy_above_hull_meV_per_atom": 36, "magnetic_order": "ferromagnetic"}, "notes_on_the_results": {"notes": ["No barrier is given for interstitial Ti, since a calculation of the supercell couldn't be completed. The search ran in the learned potential PET-OMat, in a supercell of 64 atoms that repeats every 11.0 Å, with the crystal's lattice held. The interstitial is neutral, since the crystal is a metal. As the potential relaxes it in this supercell, without DFT, the interstitial can rest in several forms. Form A is a pair of Ti atoms 2.04 Å apart that share one Ti site. Form B, which is 0.10 eV higher, is at (0.00, 0.00, 0.00), with 2 Ti at 2.03 Å and 6 W at 2.71 Å. Form C, which is 0.23 eV higher, is at (0.26, 0.10, 0.43), with 2 Ti at 2.23 to 2.42 Å and 2 W at 2.25 to 2.40 Å. In r²SCAN, form B is the lowest, and form A is 0.01 eV higher and form C is 0.02 eV higher. As DFT relaxed form C, an atom moved 0.9 Å, so its energy may be another form's. Energies are counted from the interstitial's lowest form, and the potential's values, in the same supercell, are in brackets. Those values, all of the potential's other figures below and the lengths of the hops come from structures that the potential relaxed and DFT didn't. The potential's figures are counted from its own lowest form, which it puts 0.10 eV below the one that is lowest in r²SCAN. The interstitial's hops calculated in r²SCAN are one from form B to form A, of 1.04 Å, with its saddle at 0.13 eV (0.15); one from form A to form C, in which 2 atoms move together, by 1.04 and 0.93 Å, at 0.45 eV (0.25); one from form C to form C, of 0.77 Å, at 0.47 eV (0.26). DFT's steps broke off before they had settled the saddle at 0.45 eV, so that energy is only the last step's, and is no result. The potential's own energies, on structures that it relaxed and DFT didn't, give 0.15 eV in this supercell. Taken as they stand, DFT's give a path in all three directions at 0.13 eV. That figure comes from a run that broke down, so it is no result. DFT starts each form from the potential's structure, and can relax it into another, so two forms with one energy in DFT may have become the same. For such a defect a potential can be much farther from DFT than for a simple ion in a salt. In the supercell the potential has 0.15 eV for the saddle that limits its own easiest path, and on the same structures, with no atom moved, a second potential, MACE-MPA-0, has 0.07 eV."]}, "run_times": {"this_calculation": ["The learned potential PET-OMat, relaxations and nudged elastic bands for an interstitial's hops, then single points of the smaller cell in MACE-MPA-0 (65 atoms, at least 5 paths, minima and saddles relaxed again with 257 atoms): 2.4 min on 16 vCPUs (Intel Xeon).", "The learned potential PET-OMat, finite-difference Hessian to precondition DFT's steps, 6 runs (65 atoms): 42 to 98 s each on 4 vCPUs (AMD EPYC), summing to 6.2 min.", "r²SCAN single point, 8 runs (65 atoms, 4×4×4 k-mesh, spin-polarised): 2.1 to 10 min each on 16 vCPUs, summing to 47 min.", "r²SCAN single point, 12 runs (65 atoms, 4×4×4 k-mesh, spin-polarised): 74 min to 2.4 h each on 16 vCPUs, summing to 17 h.", "r²SCAN single point, unfinished (65 atoms, 4×4×4 k-mesh, spin-polarised): 5.0 h on 16 vCPUs (AMD EPYC).", "Together these used 369 vCPU-hours."]}}